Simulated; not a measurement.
{"film": "amorphous Ga–Zn oxide (Ga:Zn = 5:1)", "defect": "one H in an oxygen vacancy", "method": "Plane-wave PAW DFT in VASP 6.6.1, with the potentials In_d, Ga_d_GW, Zn, O and H, at 450 eV, in a periodic amorphous cell of about 72 metal atoms, made self-consistent at the one k-point (¼, ¼, ¼). Each run begins with a rough one in PBEsol, which in a charged cell gives a BRMIX warning, as it starts from neutral atoms. Every run is a single point at a structure that r²SCAN relaxed in our DFT code, in a cell that a learned potential had quenched. A defect's structure is a minimum from a search about one site. It needn't be the lowest there, nor its charge the stable one. The cell has one defect for about 100 O, and a uniform background cancels any charge. Its O are matched to the perfect film's by the least movement, which also names any vacant site, and a distance from the defect is from the nearest of that site and its H. r²SCAN and LAK are meta-GGAs, and HSE06 is a screened hybrid. A hyperfine coupling, as ESR or ENDOR sees it, is between the cell's one unpaired electron and a nucleus, with the atoms at rest, scalar relativity and no spin–orbit coupling. It has an isotropic (Fermi contact) part and a dipolar one, and its principal values include both. The core's polarisation is included for O, and left out for the metals. The nuclear g-factors are 5.586 for ¹H, −0.758 for ¹⁷O, 1.231 for ¹¹⁵In, 1.344 for ⁶⁹Ga and 0.350 for ⁶⁷Zn, from PySCF's table. An atom's spin is that within its own sphere, so the atoms' spins add up to less than one, and H's small sphere holds only about 37% of a neutral H atom's. The spread is the share of the atoms over which the spin lies, by the participation ratio of their spins' sizes. The pattern's standard deviation is that in field of all the ESR lines together, resolved splittings included, from the couplings of all the cell's In, Ga and H, taken as those isotopes, over all directions, at a g of 2 and in a much greater field. It isn't one line's width, and where one nucleus gives most of it, ESR may see separate lines. In, Ga and Zn count as bonded to O within 2.65, 2.35 and 2.5 Å, and to H within 2.45, 2.2 and 2.25, and H to O within 1.3.", "film's_making": "The film is modelled by 8 cubic, periodic and stoichiometric cells of 174 atoms, with no surface and no hydrogen of their own. A learned potential cooled each from a melt, at 10 K/ps from 1,900 to 700 K, at no pressure. r²SCAN relaxed the cells to zero pressure, though a cube keeps a shear stress of about 1 GPa, and aged them: it put a vacancy (neutral, and +2) or a proton at each O, or a hydride beside each metal atom, relaxed, undid that and relaxed again, and kept any form that was over 0.04 eV lower with no O–O or metal–metal bond. A wider search can still find lower ones. A sputtered or ALD film isn't made so, and its structure may differ.", "known_errors": "Such a form is almost never the stable one, and many sites have none. Of about 2,100, 99% lay over the mean of the two neighbouring charges in HSE06, and a neutral H atom by 1.7 to 3.2 eV. In eight small radicals in r²SCAN, each element's largest principal values were on average within 3% of those of PySCF with all electrons. In another, whose spin lies in a p orbital of O, r²SCAN's isotropic part there was 50% too large, and HSE06's 4%. At a Zn with spin in its d shell, the core's term that is left out can exceed the isotropic coupling. In six defects' cells in r²SCAN, four k-points moved the largest isotropic coupling by at most 3%, though in three the gap closed, so a larger cell, which wasn't tried, might not hold the electron so. LAK's and HSE06's values are at r²SCAN's structure, and would differ at their own. No second code has repeated a film.", "lab_check": "Against the largest principal values at ten nuclei, of interstitial Zn in ZnSe, H in CaF₂, muonium in MgO and the radicals ZnH, GaO and InO, HSE06's median miss was 5%, with eight within 30%, which passes our bars of 15% and three quarters. r²SCAN's was 5%, and LAK's 6%. But the only Ga and In among them, in GaO and InO, were 46 and 68% too small in HSE06, 30 and 44% in r²SCAN, and 10 and 12% in LAK. We found no measured coupling of a vacancy, or in a film.", "series": "Hyperfine couplings: single H atoms in oxygen vacancies in amorphous Ga–Zn oxide (Ga:Zn = 5:1)", "cell": {"name": "cell 1, site 151", "atoms_with_no_defect": "Ga60 Zn12 O102", "side_Å": 12.77, "film's_density_g/cm³": 5.2}, "charge": "0", "hydrogen_is": "H on metal", "metals_about_the_vacant_site_in_the_perfect_film": "Ga2Zn2", "atoms_within_4_Å_of_the_defect_or_described_below,_by_their_numbers_in_this_cell,_xyz_in_Å": "the vacant site: 0.59 -0.23 -0.93; H 173: 0.00 0.00 0.00; Ga 48: -1.31 -0.48 -0.69; O 143: 1.18 -1.67 -1.35; Zn 62: 1.85 -0.59 0.37; Zn 69: 0.51 1.93 -0.34; Ga 29: 0.65 -1.16 -3.03; O 88: -1.08 -0.70 -2.50; O 154: -0.42 1.85 1.40; O 156: 2.21 1.30 0.20; O 87: -2.50 0.88 -0.37; O 167: 1.33 -0.57 2.28; O 92: 0.24 2.14 -2.32; O 157: -1.62 -2.30 -0.41; Ga 35: 0.37 0.93 2.74; O 99: 2.21 -0.11 -3.39; Ga 39: 1.72 1.66 -3.31; Ga 3: 2.46 -2.91 -1.00; Ga 57: -2.24 2.00 1.62; O 141: 3.00 -2.14 0.59; O 121: -0.74 -2.75 2.31; Ga 54: -0.71 -3.58 0.67; Ga 4: 0.41 -1.76 3.37; O 89: -0.71 -0.26 3.78; O 146: -0.07 -0.63 -4.75; O 172: 0.65 3.91 -0.22; O 129: 0.99 -4.02 0.19; Ga 56: 1.35 -3.41 -4.26; Ga 46: -1.53 -2.90 -6.28; O 79: 2.82 -2.58 -5.10", "about_this_form": ["A wider search in r²SCAN has since found a lower form at this site and charge."], "electrons": "one more than O²⁻, OH⁻, H⁻ and H₂ need", "spin's_spread": {"r²SCAN": 0.042, "LAK": 0.041, "HSE06": 0.039}, "atom_with_the_most_spin_in_its_sphere": {"r²SCAN": "Ga 56", "LAK": "Ga 56", "HSE06": "Ga 56"}, "nuclei,_which_are_any_H_and_the_atoms_with_the_most_spin_or_contact_density": [{"nucleus": "¹H of atom 173", "neighbours_(and_how_many_O_each_metal_has)": "Ga at 1.56 Å (3 O), Zn at 1.98 Å (4 O), Zn at 2.03 Å (4 O); nearest O at 2.36 and 2.45 Å", "spin_in_s,_p_and_d": {"r²SCAN": "0.003 0.000 0.000", "LAK": "0.003 0.000 0.000", "HSE06": "0.002 0.000 0.000"}, "isotropic_coupling_MHz": {"r²SCAN": 12.0, "LAK": 9.9, "HSE06": 9.3}, "principal_values_MHz": {"r²SCAN": [10.7, 11.3, 13.9], "LAK": [8.7, 9.3, 11.9], "HSE06": [8.1, 8.6, 11.2]}}, {"nucleus": "⁶⁹Ga of atom 56", "neighbours": "O at 1.82, 1.83 and 1.89 Å; nearest metal Ga at 2.66 Å", "from_the_defect_Å": 4.67, "in_the_perfect_film": "O at 1.81, 1.83, 1.86 and 1.88 Å; nearest metal Ga at 3.04 Å", "moved_from_there_Å": 0.09, "spin_in_s,_p_and_d": {"r²SCAN": "0.082 0.103 0.017", "LAK": "0.085 0.105 0.016", "HSE06": "0.085 0.108 0.019"}, "isotropic_coupling_MHz": {"r²SCAN": 1588, "LAK": 1617, "HSE06": 1617}, "principal_values_MHz": {"r²SCAN": [1514, 1520, 1730], "LAK": [1538, 1543, 1769], "HSE06": [1540, 1545, 1765]}}, {"nucleus": "¹⁷O of atom 143", "neighbours_(and_how_many_O_each_metal_has)": "Ga at 1.82 Å (5 O), Ga at 1.85 Å (4 O), Zn at 2.14 Å (4 O)", "from_the_defect_Å": 1.62, "in_the_perfect_film": "Ga at 1.86 Å (4 O), Ga at 1.87 Å (5 O), Ga at 1.87 Å (5 O)", "moved_from_there_Å": 1.54, "spin_in_s,_p_and_d": {"r²SCAN": "0.005 0.106 0.000", "LAK": "0.005 0.108 0.000", "HSE06": "0.005 0.101 0.000"}, "isotropic_coupling_MHz": {"r²SCAN": -42.0, "LAK": -46.6, "HSE06": -38.8}, "principal_values_MHz": {"r²SCAN": [-20.7, -21.1, -84.0], "LAK": [-26.4, -27.0, -86.4], "HSE06": [-18.3, -18.8, -79.3]}}, {"nucleus": "⁶⁹Ga of atom 29", "neighbours": "O at 1.85, 1.87, 1.91 and 1.94 Å; nearest metal Ga at 2.66 Å", "from_the_defect_Å": 2.3, "in_the_perfect_film": "O at 1.87, 1.92, 1.92, 1.93 and 1.94 Å; nearest metal Ga at 2.90 Å", "moved_from_there_Å": 0.43, "spin_in_s,_p_and_d": {"r²SCAN": "0.023 0.054 0.024", "LAK": "0.022 0.055 0.023", "HSE06": "0.025 0.058 0.024"}, "isotropic_coupling_MHz": {"r²SCAN": 411, "LAK": 389, "HSE06": 439}, "principal_values_MHz": {"r²SCAN": [365, 373, 495], "LAK": [341, 346, 480], "HSE06": [392, 398, 527]}}, {"nucleus": "¹⁷O of atom 79", "neighbours_(and_how_many_O_each_metal_has)": "Ga at 1.89 Å (3 O), Ga at 1.96 Å (4 O), Ga at 2.06 Å (4 O), Zn at 2.19 Å (5 O)", "from_the_defect_Å": 5.29, "in_the_perfect_film": "Ga at 1.88 Å (4 O), Ga at 1.94 Å (4 O), Ga at 2.13 Å (5 O), Zn at 2.16 Å (5 O)", "moved_from_there_Å": 0.09, "spin_in_s,_p_and_d": {"r²SCAN": "0.006 0.066 0.000", "LAK": "0.006 0.067 0.000", "HSE06": "0.006 0.064 0.000"}, "isotropic_coupling_MHz": {"r²SCAN": -51.3, "LAK": -53.5, "HSE06": -50.2}, "principal_values_MHz": {"r²SCAN": [-37.8, -38.1, -77.9], "LAK": [-40.7, -40.9, -79.0], "HSE06": [-36.8, -37.2, -76.7]}}, {"nucleus": "⁶⁹Ga of atom 3", "neighbours": "O at 1.82, 1.85, 1.92, 1.98 and 2.20 Å; nearest metal Ga at 2.73 Å", "from_the_defect_Å": 3.27, "in_the_perfect_film": "O at 1.83, 1.87, 1.93, 1.99 and 2.15 Å; nearest metal Ga at 2.73 Å", "moved_from_there_Å": 0.22, "spin_in_s,_p_and_d": {"r²SCAN": "-0.002 -0.003 0.000", "LAK": "-0.003 -0.004 0.000", "HSE06": "-0.002 -0.003 0.000"}, "isotropic_coupling_MHz": {"r²SCAN": -40.9, "LAK": -47.8, "HSE06": -41.4}, "principal_values_MHz": {"r²SCAN": [-39.8, -40.5, -42.5], "LAK": [-46.3, -47.1, -50.2], "HSE06": [-40.3, -41.0, -42.8]}}, {"nucleus": "⁶⁹Ga of atom 46", "neighbours": "O at 1.82, 1.84, 1.89 and 1.90 Å; nearest metal Ga at 2.80 Å", "from_the_defect_Å": 6.34, "in_the_perfect_film": "O at 1.81, 1.83, 1.88 and 1.89 Å; nearest metal Ga at 2.77 Å", "moved_from_there_Å": 0.04, "spin_in_s,_p_and_d": {"r²SCAN": "0.002 0.002 0.001", "LAK": "0.002 0.002 0.001", "HSE06": "0.002 0.002 0.001"}, "isotropic_coupling_MHz": {"r²SCAN": 36.1, "LAK": 30.0, "HSE06": 29.5}, "principal_values_MHz": {"r²SCAN": [33.8, 34.1, 40.5], "LAK": [27.6, 27.9, 34.6], "HSE06": [27.3, 27.4, 33.7]}}], "ESR_pattern's_standard_deviation_mT": {"whole": {"r²SCAN": 65.7, "LAK": 66.7, "HSE06": 67.1}, "without_the_nucleus_that_adds_most": {"r²SCAN": 16.8, "LAK": 16.0, "HSE06": 17.9}}, "run_times": ["r²SCAN single point with spin, and hyperfine couplings, in VASP (174 atoms): 1,913 s on 16 vCPUs (AMD EPYC).", "LAK single point with spin, and hyperfine couplings, in VASP (174 atoms): 2,486 s on 16 vCPUs (Intel Xeon).", "HSE06 single point with spin, and hyperfine couplings, in VASP (174 atoms): 4,294 s on 32 vCPUs (AMD EPYC)."]}